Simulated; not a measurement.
{"formula": "Sc2PdCuIn4", "space_group": "Amm2", "property": "plasma frequency and Fermi velocity", "method": {"name": "r²SCAN", "program": "The DFT code and BoltzTraP2 26.3.1", "known_error": "In our tests on 28 metals, its plasma frequencies missed the measured ones by 13% in the median and were mostly too high, most of all in the magnets Fe and FeSn, at 1.7 and 2.6 times the measured."}, "notes": ["BoltzTraP2 interpolated the bands from 1475 irreducible k-points. The sums over the Fermi surface are at 300 K, without spin–orbit coupling. The plasma frequency is Drude's, unscreened. All electrons are taken to have one mean free path λ, which isn't calculated. Correlations that make electrons heavier are left out."], "structure": {"cell": {"a": 7.23, "b": 4.322, "c": 10.288}, "sites": [["Sc", "2a", 0, 0, 0], ["Sc", "2b", 0.5, 0, 0.1449], ["Pd", "2a", 0, 0, 0.2804], ["Cu", "2b", 0.5, 0, 0.8635], ["In", "4c", 0.2078, 0, 0.708], ["In", "4c", 0.3, 0, 0.436]], "relaxed_in": "r²SCAN", "starting_structure": "a calculated one from the Open Quantum Materials Database"}, "values": {"plasma_frequency_eV": 3.39, "rms_fermi_velocity_1e5_m_per_s": 5.04, "resistivity_times_mean_free_path_1e-16_ohm_m2": 23.1, "lowest_plasma_frequency_eV": 3.23, "highest_plasma_frequency_eV": 3.58, "resistivity_times_mean_free_path_along_best_axis_1e-16_ohm_m2": 19.8, "resistivity_times_mean_free_path_along_worst_axis_1e-16_ohm_m2": 25.9}, "ground_state": {"method": "r²SCAN", "program": "dft", "energy_above_hull_meV_per_atom": 43, "magnetic_order": "none"}, "notes_on_the_results": {"notes": ["The plasma frequency is 3.58 eV along b, 3.35 along c and 3.23 along a, with a root mean square of 3.39. On their own k-mesh, these sums have 0.35 states per eV and atom at the Fermi level.", "The resistivity times λ is 19.8 × 10⁻¹⁶ Ω m² along b, 24.4 along c and 25.9 along a, with a harmonic mean of 23.1."]}, "run_times": {"this_property": ["r²SCAN single point with band energies (8 atoms, 288 k-points, bands at 102 k-points): 35 s on 4 vCPUs (Intel Xeon).", "r²SCAN single point with band energies, 6 runs (8 atoms, 288 k-points): from 12 s (bands at 228 k-points) to 49 s (bands at 1,475 k-points) on 16 vCPUs (AMD EPYC), summing to 2.5 min.", "BoltzTraP2, band interpolation and Boltzmann transport, 4 runs (8 atoms, 5 bands): from 4 s (102 irreducible k-points) to 12 s (1,475 irreducible k-points) on 4 vCPUs (Intel Xeon), summing to 26 s.", "Together these used 44 vCPU-minutes."]}}